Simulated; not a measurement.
{"formula": "Y2Co2SnC", "space_group": "Immm", "property": "optical response and colour of a metal", "method": {"name": "r²SCAN", "program": "dft", "known_error": "In our tests on 21 metals, its reflectance near 633 nm missed the measured one by 4 percentage points in the median, but by 19 to 28 in copper, TiN and AuAl₂, and in an earlier test by 38 in VN."}, "notes": ["The spectrum is that of independent particles, without local fields or spin–orbit coupling. The free electrons' damping isn't calculated, but taken as 0.1 eV. The transitions between bands are smeared by 0.1 eV, and their lifetimes, which would smooth peaks and dips, are left out.", "A reflectance is a flat surface's at normal incidence, and the colour is that of its mirror reflection in daylight. They and ε are means over polarisations. The film is free-standing and has that mean ε, and the sunlight is AM1.5G. The sphere is far smaller than the wavelength, and a value for a range is a mean over photon energy.", "The lowest plasmon is taken as the first energy at which ε₁ rises through zero with an ε₂ under 2, or under 5 if that zero is sharp. The strongest peak of energy loss can lie far higher. Over 8 eV ε₁ often grazes zero, so the plasmon can be many eV wide, and another zero could have counted. Its energy hasn't been tested against measurement.", "The remaining notes are on the crystal's structure and ground state.", "r²SCAN puts the magnetic metals Cr, Fe and Co too low in energy beside many of their compounds, so one that has been made can seem unstable, most of all where that element is among its competing phases."], "structure": {"cell": {"a": 4.136, "b": 6.23, "c": 8.435}, "sites": [["Y", "4i", 0, 0, 0.3065], ["Co", "4g", 0, 0.224, 0], ["Sn", "2b", 0, 0.5, 0.5], ["C", "2d", 0.5, 0, 0.5]], "relaxed_in": "r²SCAN", "starting_structure": "a calculated one, made by putting other elements into a structure from the Materials Project or the Crystallography Open Database and relaxing it with the learned potential PET-OMat"}, "values": {"unscreened_plasma_energy_of_free_electrons_eV": 3.3, "least_unscreened_plasma_energy_over_polarisations_eV": 2.75, "polarisation_of_plasmon_and_onset": "along a", "lowest_plasmon_eV": 15.01, "interband_onset_eV": null, "reflectance_percent": {"450 nm": 39, "550 nm": 49, "633 nm": 51, "650 nm": 51}, "permittivity_at_633_nm": {"ε1": 0.32, "ε2": 17}, "interband_ε2": {"0.5 eV": 36, "0.75 eV": 26, "1 eV": 22, "1.25 eV": 16, "1.5 eV": 15, "2 eV": 17, "3 eV": 6.3, "5 eV": 8.5}, "colour_CIELAB": {"L*": 75, "a*": -3, "b*": 11, "C*": 11}, "sunlight_absorbed_by_an_opaque_piece_percent": 50, "daylight_through_a_10_nm_film_percent": 31, "width_of_hyperbolic_range_eV": 0.0, "absorption_of_a_small_sphere_in_water_um2_per_um3": {"400 to 700 nm": 22, "700 to 1350 nm": 7.0}, "mean_interband_ε2_from_800_to_2500_nm": 22}, "ground_state": {"method": "r²SCAN", "program": "dft", "energy_above_hull_meV_per_atom": 120, "magnetic_order": "none"}, "notes_on_the_results": {"notes": ["The free electrons' plasma energy is 3.30 eV (3.9 along a, 3.1 along b and 2.7 along c). The plasmon is given for light polarised along a, where the crystal conducts best. That polarisation's ε₁ first rises through zero at 2.65 eV, but with an ε₂ of 6.2 that is too damped to count as a plasmon. The lowest zero that is sharp, or has little loss, is the plasmon at 15.01 eV.", "Up to 8 eV, the mean ε₂ of the transitions between bands has a local peak of 9.2 at 5.4 eV. For light polarised along a, the ε₂ of the transitions between bands is already over 1 at 0.3 eV, the lowest energy that is looked at, so no onset is given. A clear window, in which it stays under 1 just above the plasmon, is looked for only where the plasmon lies under 5 eV.", "At 633 nm, by axis, ε is −2.3 + 13i along a, 2.1 + 23i along b and 1.2 + 16i along c. Depending on the polarisation, it reflects 50% along a, 55% along b and 49% along c, a contrast of 6 points.", "Between 0.5 and 5 eV, a small sphere of it in water absorbs with its most prominent peak at 2.88 eV, where its cross-section for each volume is 32 μm² per μm³ and ε is 0.89 + 4.9i for the polarisation that absorbs most. By 5 eV that cross-section has risen further, to 45. The sphere's plasmon needs ε₁ near −3.5 and a small ε₂.", "From 0.74 eV to 3.30 eV, ε₁ is negative for one polarisation and positive for another, and that is the widest of several such stretches. But to count as hyperbolic it has to be larger in size than ε₂ in both, and no such range is 0.05 eV wide. Within that stretch it comes nearest at 0.85 eV, where ε is −11 + 24i along a, −8.8 + 44i along b and 5.5 + 12i along c."]}, "run_times": {"this_property": ["r²SCAN single point with independent-particle optics (6 atoms, 576 k-points, 288-point k-mesh for the optics, 91 bands, k·p interpolation between the k-points): 79 s on 4 vCPUs (Intel Xeon)."]}}